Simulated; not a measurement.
{"material": "amorphous As₂₆Se₄₁Te₃₃", "nominal_atomic_percent": {"As": 26.0, "Se": 41.0, "Te": 33.0}, "how_its_cells_were_made": "A learned potential (a NEP) cooled 6 melts of about 100 atoms (starting temperature 1200 K) at 0.7 K/ps, under 0.3 GPa, and another, PET-MAD, annealed them. VASP, in r²SCAN+rVV10 without spin, then relaxed each glass's atoms and volume at 0 K. The melts were cooled under a load, which was chosen to bring six trial glasses near their measured densities. So fast a quench leaves more disorder than a real glass has, and the composition may really crystallise or unmix.", "cell": "Number 3 of 5. One cell's values scatter about the glass's.", "atoms_in_the_cell": {"As": 26, "Se": 41, "Te": 33}, "structure": {"method": "A learned potential's quench, last relaxed in r²SCAN+rVV10 by our DFT code.", "cubic_cell_side_angstrom": 14.68, "positions_angstrom": {"As": [[7.48, 7.91, 10.11], [12.61, 7.49, 2.31], [11.27, 14.05, 12.92], [0.12, 8.76, 12.44], [3.74, 12.8, 0.47], [12.76, 3.28, 2.73], [1.74, 6.27, 10.88], [1.05, 12.11, 6.63], [1.41, 1.25, 13.68], [0.66, 2.2, 9.81], [12.0, 2.78, 10.71], [1.24, 6.33, 3.01], [1.22, 10.38, 8.41], [12.55, 9.01, 7.95], [0.98, 10.9, 0.66], [2.95, 5.31, 1.48], [6.85, 4.92, 3.96], [7.95, 6.91, 6.81], [4.19, 2.47, 12.49], [9.53, 4.47, 12.31], [1.18, 1.7, 2.65], [10.31, 10.82, 12.87], [6.96, 5.56, 9.52], [12.22, 9.55, 0.89], [8.02, 2.63, 0.33], [9.35, 4.5, 3.84]], "Se": [[7.07, 11.84, 4.45], [3.1, 0.32, 12.19], [0.31, 7.86, 1.44], [2.51, 8.16, 3.95], [2.96, 11.31, 5.36], [1.98, 13.87, 8.01], [6.6, 7.18, 4.84], [11.7, 1.4, 8.77], [2.06, 3.51, 12.88], [6.42, 0.77, 0.04], [13.97, 0.6, 8.46], [12.44, 11.93, 13.06], [10.7, 8.69, 13.92], [9.38, 1.97, 2.18], [7.36, 8.95, 7.93], [2.18, 9.99, 12.04], [9.54, 3.93, 6.14], [9.29, 2.14, 13.02], [2.06, 3.01, 7.95], [9.37, 13.54, 14.42], [5.43, 12.09, 13.5], [9.54, 5.65, 0.65], [4.68, 6.03, 9.02], [3.23, 10.69, 1.52], [13.66, 10.74, 9.28], [3.89, 4.19, 3.43], [1.18, 6.7, 13.2], [6.22, 3.67, 5.87], [2.5, 14.07, 3.84], [14.66, 3.58, 1.29], [13.11, 4.95, 4.46], [14.13, 0.88, 12.37], [13.87, 4.09, 9.89], [1.97, 3.22, 4.38], [10.0, 3.96, 9.98], [4.73, 6.86, 1.51], [14.55, 7.66, 10.29], [4.64, 2.3, 0.24], [11.05, 10.47, 6.71], [13.89, 1.31, 3.9], [1.62, 12.77, 13.9]], "Te": [[10.38, 7.54, 5.91], [14.44, 12.73, 2.14], [3.89, 0.75, 5.33], [6.96, 5.14, 12.2], [3.42, 7.03, 6.05], [11.9, 12.75, 7.74], [10.73, 10.81, 2.65], [10.36, 10.2, 10.29], [6.46, 13.59, 2.54], [12.11, 3.45, 6.26], [6.22, 11.77, 9.88], [4.27, 9.72, 6.84], [10.42, 14.27, 1.9], [2.05, 12.15, 10.18], [6.28, 1.36, 4.03], [4.44, 7.47, 13.62], [12.64, 0.79, 14.61], [14.32, 8.63, 5.97], [6.88, 1.07, 10.94], [9.74, 7.1, 3.23], [10.08, 7.46, 10.29], [6.78, 10.63, 0.42], [8.23, 13.28, 10.67], [3.62, 8.19, 10.56], [10.28, 13.93, 5.76], [0.88, 6.39, 7.14], [13.01, 11.41, 4.09], [4.36, 2.93, 9.01], [6.21, 12.79, 6.62], [12.08, 5.54, 0.56], [8.13, 0.07, 7.17], [4.89, 0.11, 9.22], [7.09, 8.26, 13.68]]}}, "density": {"method": "The volume that VASP's r²SCAN+rVV10 gave after the learned potential's quench.", "known_error": "It was about 4% under the measured density in 32 chalcogenide glasses and films.", "g_per_cm3": 4.93}, "thermal_conductivity": {"method": "Calculated by the harmonic theory of Allen and Feldman, in r²SCAN+rVV10 without spin, by our plane-wave PAW DFT code. That relaxed the cell's atoms again at its volume, to 0.003 eV/Å, and found its force constants by perturbation theory, at 300 eV and Γ. They were interpolated to 4×4×4 wavevectors. The long-ranged forces of the Born charges are left out in this cell, where the filled and empty levels at that k-point, which may be a defect's, lie within 0.5 eV, and the levels there are smeared by 0.05 eV. A mode's diffusivity sums its couplings to the others by the heat flux, and we gave that sum's delta function a Gaussian's standard deviation of 0.32 meV, which is four spacings of the lower half of the modes. The modes have Bose–Einstein statistics, and the structure is frozen at every temperature. Anharmonicity, the long free paths of sound waves, any electrons' heat and a film's interfaces are left out.", "known_error": "It usually reads low, and it failed its check on changes. For about 35 chalcogenide glasses and films at room temperature, it gave a median of about 0.75 of the measured value, and 0.6 to 1.15 for eight in ten. Most bulk selenides read about 0.7, as did Ge₂Sb₂Te₅, the best-measured film, while one laboratory's films and two Te-rich glasses mostly read high. It followed the changes among bulk Ge–Ga–Se glasses, but among like tellurides it did worse than assuming none. Other temperatures are unchecked, and many such glasses soften or crystallise below 600 K.", "cautions": ["Some of these results are doubtful; see the notes after them."], "at_300_k_w_per_m_k": 0.13, "along_x_y_and_z_at_300_k_w_per_m_k": [0.141, 0.129, 0.121], "by_temperature_w_per_m_k": {"100 K": 0.123, "150 K": 0.127, "200 K": 0.129, "250 K": 0.13, "300 K": 0.13, "400 K": 0.131, "500 K": 0.131, "600 K": 0.131}, "notes_on_the_results": {"cautions": ["In this cell, some interpolated modes away from Γ are imaginary, and are left out."]}}, "notes_on_the_results": {"remarks": ["One melt gave no relaxation. The relaxation stalled."]}, "run_times": ["r²SCAN+rVV10 relaxation, perturbation theory and Allen–Feldman sums in our DFT code (100 atoms): 1,179 s on 16 vCPUs (AMD EPYC)."]}